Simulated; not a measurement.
{"formula": "AgSnAsTe3", "space_group": "P2_1/m", "property": "Mössbauer parameters", "of": {"nucleus": "119Sn"}, "method": {"name": "r²SCAN+rVV10", "program": "dft", "known_error": "In our tests its isomer shifts missed 27 measured ones by 0.12 mm/s on average, and its splittings were typically a quarter off, and too large for tin(II)."}, "notes": ["The parameters are for atoms at rest. Velocities are for the γ ray of 23.87 keV. The splitting has the sign of eQVzz, for the excited level's tabulated quadrupole moment Q of −132 mb (Stone, IAEA, INDC(NDS)-0833, 2021).", "The isomer shift is against CaSnO₃ or SnO₂, from the density at the nucleus by a straight line that is fitted to the measured shifts of 27 sites. How well it ranks similar crystals hasn't been tested.", "Spin–orbit coupling is left out, which can move the gradients at and beside Sn and Te. In our tests it moved some heavy elements' by next to nothing, and Bi's in Bi₂Se₃ by over half.", "The remaining notes are on the crystal's structure and ground state.", "r²SCAN+rVV10 puts Cu's and Ag's filled d levels too high, so such a compound's gap is typically 0.6 to 1.1 eV too narrow, and can close."], "values": {"sites": {"Sn": {"isomer_shift_mm_per_s": 3.45, "quadrupole_splitting_mm_per_s": -0.62, "Vzz_1e21_V_per_m2": 7.52, "asymmetry": 0.07, "Vzz_axis": "along a"}}}, "structure": {"cell": {"a": 8.567, "b": 4.177, "c": 9.691, "beta": 102.17}, "sites": [["Ag", "2e", 0.07, 0.25, 0.0906], ["Sn", "2e", 0.2111, 0.25, 0.7796], ["As", "2e", 0.6828, 0.25, 0.6139], ["Te", "2e", 0.1002, 0.25, 0.3812], ["Te", "2e", 0.5656, 0.25, 0.338], ["Te", "2e", 0.7236, 0.25, 0.9823]], "relaxed_in": "r²SCAN+rVV10", "starting_structure": "a calculated one from the Alexandria database"}, "ground_state": {"method": "r²SCAN+rVV10", "program": "dft", "energy_above_hull_meV_per_atom": 70, "magnetic_order": "none"}, "notes_on_the_results": {"notes": ["By Löwdin's projections, Sn's valence shell holds 1.88 s and 1.99 p electrons, of which the p orbital along the axis of Vzz holds 0.64 electrons, and the two across it 0.68 each on average. These counts move charge from anions to cations, so they compare only between sites with like neighbours, and to about 0.03 electron. In our tests an imbalance of under 0.2 electron followed the gradient poorly. In a few test crystals an s electron was worth about +3.6 mm/s of shift, and a p electron −0.4."]}, "run_times": {"this_property": ["r²SCAN+rVV10 single point with electric field gradients (12 atoms, 120 k-points): 10 s on 16 vCPUs (AMD EPYC).", "r²SCAN+rVV10 single point (12 atoms, 120 k-points): 19 s on 16 vCPUs (AMD EPYC).", "Together these used 7.7 vCPU-minutes."]}}